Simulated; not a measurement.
{"defect": "interstitial Na", "place": "2.8 Å into the amorphous SiO₂ from interface 3, the second interface of SiO₂ with HfO₂", "stack": "HfO₂/SiO₂ on Si(001) (model 2)", "series": ["an interstitial at one place by the interface (at atom O236) in a stack of HfO₂/SiO₂ on Si(001) (model 2), by its element"], "model": "The clean cell has 289 atoms and is 10.9 × 10.9 Å in the plane. It repeats 16 Å of Si, 6 Å of amorphous SiO₂, 11 Å of amorphous HfO₂ and 6 Å of amorphous SiO₂, with no vacuum. The cell is a periodic stack of 16 Å of Si(001), at its own r²SCAN lattice in the plane, and 11 Å of amorphous HfO₂, of about 9.3 g/cm³, with 6 Å of amorphous SiO₂ between them on each side. The channel's two faces have 24 Si–O and 4 Si–H bonds, and 2 Si–Si between their own atoms. The film has just enough oxygen to close every shell. The learned potentials NEP89 and PET-MAD melted the film and cooled it over about 160 ps, with restraints that kept the faces' chosen bonds, the layers and a small dipole, and kept it from crystallising. It was chosen from several such quenches for a clean gap and a weak field in the channel, in r²SCAN. r²SCAN made and undid 48 defects in it, to let it settle, and relaxed its atoms and its period. A real interface has many local structures, and this is only one model. The disorder of so small a cell leaves a built-in field of about 0.6 V/nm in the film, in HSE06, which shifts its levels with depth.", "method": "Plane-wave PAW DFT in our DFT code, with waves that fade out about a cutoff of 510 eV and end at 561, the one k-point (¼, ¼, ¼) and 0.01 eV of Gaussian smearing. The meta-GGA r²SCAN and the screened hybrid HSE06 each relaxed all the atoms, at a fixed lattice. The learned potential PET-MAD, which knows no charge, relaxed 76 starts near this site and proposed 24 forms. Rough neutral single points, and then the relaxed states' orbitals, suggested which charges could be stable with the Fermi level between about -1.6 and 2.7 eV on HSE06's scale below. No charge past ±4 was tried, nor past ±2 in a cell that differs from the clean one only by an O atom or an added H. r²SCAN relaxed the likeliest forms, and some that were built by rule, with the charge +1 or 0. In each charge that it held, it also relaxed any new form among the lowest two that another learned potential found from those forms and 32 or more distortions. That search had two rounds, whose starts and forms are counted together, repeats included. The second had more and other distortions, and handed up to twice as many forms to r²SCAN. HSE06 relaxed the lowest of them and further starts, with the charge +1. Each charge's lowest state was then solved again, in every functional, with a free spin and a search for lower electronic states. A charge counts only if it stays at the defect. Its periodic images are removed by this study's own solution of Komsa and Pasquarello's model, with a Gaussian charge and a fitted dipole between layers of calculated permittivity, lined up at the far atoms. As a check, HSE06 relaxed each state again in a cell of twice the area, without that search. A layer's band edges are calculated apart, in the same functional on a k-mesh, and lined up by the potential at its inner atoms. They are the bulk material's, and lack a thin layer's confinement, though a monolayer's are those of the lone sheet. A crystal's have r²SCAN's shift from spin–orbit coupling, which nothing else has, and a glass's lie in the tails of its bands. No energy has vibrations or temperature.", "known_errors": "Against 10 measured levels of dangling bonds at Si and SiC under SiO₂, HSE06 was 0.58 eV off on average (28% of the gap). That failed our check, as it did no better between like cases than predicting no change. On Si its +1/0 levels were on average 0.31 eV too low (28%), and its 0/−1 levels 0.13 eV too high (12%). On SiC those of a C adatom over a second-layer C, which may not be the measured centre, were 2.01 eV too high (62%). Against 46 measured levels of main-group defects in bulk crystals, placed in the middle of such stacks' channels, HSE06 gave a value for 43, and was 0.13 eV off on average (7% of the gap). That missed our marks, but beat predicting no change between like cases. Against 24 measured levels of transition metals placed likewise, HSE06 was 0.18 eV off on average (13% of the gap). That passed our check. Against 9 measured levels in insulators, which are less surely assigned, HSE06 gave a value for 7, and was 0.54 eV off on average (8% of the insulator's calculated gap), mostly too low. That missed our marks, but beat predicting no change between like cases. Against 36 measured valence offsets at insulators, HSE06 was 0.73 eV off on average (36% of their size), mostly too low. That missed our marks, but beat predicting no change between like cases. HSE06's isotropic hyperfine couplings were a median of 22% from 9 measured ones. That missed our marks, but beat predicting no change between like cases. This stack's HSE06 barrier for holes from Si into amorphous SiO₂, as a mean over its interfaces, is 0.63 eV (14%) under the median of 4 laboratories' measurements. This stack's HSE06 barrier for holes from amorphous HfO₂ into amorphous SiO₂, as a mean over its interfaces, is 0.32 eV (32%) under the median of 2 laboratories' measurements. This stack's HSE06 barrier for electrons from the valence edge of Si into amorphous SiO₂, as a mean over its interfaces, is 0.60 eV (14%) under the median of 2 laboratories' measurements. A 4×4 k-mesh moved r²SCAN's formation energies of seven defects by up to 0.03 eV (about 1%) in a stack on Si that is 12 Å wide, and a Si vacancy's by 0.18 eV (about 5%) in one of 11 Å. The search for forms had one round unless the method says two, and it can miss a lower one, above all in a glass. After one round, a harder search put some charge over 0.1 eV lower in r²SCAN in 18 of 70 random defects, by 0.55 eV on average (19% of those formation energies) and up to 1.3. After two, a third round did so in 8 of 50 others, by 0.47 eV on average (23% of those formation energies) and up to 1.0. A state with fewer than two unpaired electrons had our DFT code's light search for lower electronic states, and its standard one lowered none of 180 such states. In 139 defects, VASP's r²SCAN levels on the same structures differed by 0.02 eV on average (0.8% of the first layer's HSE06 gap).", "notes": ["Other charges were tried only in r²SCAN, which gave none that HSE06 took up. This cell can't show a shallow level.", "The defect may have further levels in its own layer's wider gap, since a charge whose orbital lies in the bands of Si can't be kept on it here."], "conventions": "Edges, levels and orbitals count from each functional's own valence edge of Si, where that layer comes nearest to the defect. A formation energy has the Fermi level there, and exchanges atoms with bcc Na. A solid element has its r²SCAN structure, a dense k-mesh, and no spin unless it's Cr, Mn, Fe, Co or Ni. A hybrid's energy for a metal is a doubtful zero, as the program often warned there of an unstable state, and its search lowered Co and Ni by 0.1 to 0.3 eV an atom. Atoms keep their numbers in the clean stack. The near atoms' places count from the defect's centre, with z across the layers. Each is at its periodic image nearest that, so a bond may cross the cell's edge. An IAO charge is an atom's charge in our DFT code's intrinsic atomic orbitals.", "band_edges_eV": {"HSE06": {"Si": {"valence": 0.0, "conduction": 1.13}, "amorphous HfO₂": {"valence": -2.75, "conduction": 2.81}, "amorphous SiO₂": {"valence": -3.64, "conduction": 3.83}}, "HISS": {"Si": {"valence": 0.0, "conduction": 1.41}, "amorphous HfO₂": {"valence": -3.12, "conduction": 3.23}, "amorphous SiO₂": {"valence": -4.14, "conduction": 4.4}}, "TASK": {"Si": {"valence": 0.0, "conduction": 1.0}, "amorphous HfO₂": {"valence": -2.51, "conduction": 2.81}, "amorphous SiO₂": {"valence": -3.41, "conduction": 5.09}}, "r²SCAN": {"Si": {"valence": 0.0, "conduction": 0.76}, "amorphous HfO₂": {"valence": -2.27, "conduction": 2.17}, "amorphous SiO₂": {"valence": -3.06, "conduction": 3.3}}, "G₀W₀ from HSE06, in the bulk crystal, on HSE06's scale, with no like correction to the defect's levels": {"known_error": "G₀W₀'s edges aren't shown to be better than the hybrids'. It has no vertex terms or vibrations, its gap of Si is 1.41 eV, or 26% over the 1.12 measured at room temperature, and a start from r²SCAN made seven crystals' gaps 6 to 15% narrower.", "Si": {"valence": -0.55, "conduction": 0.86}}}, "lowest held charges as the Fermi level rises through the gap of Si": {"HSE06": ["+1"], "HISS": ["+1"], "TASK": ["+1"], "r²SCAN": ["+1"]}, "charge_states": [{"charge": "+1", "formation_energy_eV": {"HSE06": -2.22, "HISS": -2.51, "r²SCAN": -2.13}, "in_HSE06": {"net_spin_moment_mu_B": 0, "atoms": [{"atom": "Na290", "bonds_angstrom": {"O256": 2.431, "O157": 2.447}, "bond_angles_degrees": [118.4], "iao_charge": 0.87}], "new_bonds_angstrom": {"O157–Na290": 2.45, "O256–Na290": 2.43}, "largest_move_of_a_host_atom_angstrom": {"within 5 Å": 0.14, "beyond": 0.21}, "included_correction_for_periodic_images_eV": 0.03, "near_atoms_angstrom": {"Na290": [0.0, 0.0, 0.0], "O256": [0.44, 2.02, -1.28], "O157": [1.81, -1.63, 0.26], "O115": [1.05, -0.49, 2.51], "O189": [-0.69, -2.02, -1.77], "O236": [-1.39, 0.46, -2.63], "O167": [-2.86, -0.8, -0.97], "Si130": [-1.88, -1.02, -2.3], "Si214": [2.32, -1.24, 1.77], "O260": [-0.61, 3.0, 0.97], "Si287": [0.31, 3.32, -0.33], "Si222": [2.48, -2.54, -0.95], "Hf198": [0.06, 1.73, -3.26], "O215": [3.49, -0.16, 1.55], "O261": [2.77, -1.73, -2.32], "O232": [1.31, -3.62, -1.35], "Si281": [0.1, -3.31, -2.4]}}, "change of HSE06's formation energy in a cell of twice the area, eV": 0.02}], "charges_tried_and_not_held": {"r²SCAN": {"0": "an electron lay in the stack's own empty states, wholly or in part"}}, "agreement_of_the_functionals": {"formation_energies_of_one_sign": "1 of 1"}, "run_times": ["r²SCAN relaxation in our DFT code (289 atoms): 183 s on 16 vCPUs (AMD EPYC).", "search of the defect's forms with the learned potential PET-MAD, 2 runs (290 atoms): 518 to 590 s each on 16 vCPUs (AMD EPYC, Intel Xeon).", "r²SCAN single point with a search for lower states in our DFT code (289 atoms): 187 s on 32 vCPUs (AMD EPYC).", "r²SCAN rough single points on the proposed forms in our DFT code, 6 runs (290 atoms): 305 to 412 s each on 16 vCPUs (AMD EPYC 9755, Intel Xeon 6975P-C).", "r²SCAN relaxation in our DFT code, 8 runs (290 atoms): 16 to 44 s each on one H100.", "relaxations with a learned potential, and not DFT, 2 runs (290 atoms): 11 to 24 s each on one shared H100.", "r²SCAN single point with a search for lower states in our DFT code (290 atoms): 21 s on one H100.", "HSE06 relaxation in our DFT code (289 atoms): 627 s on 32 vCPUs (AMD EPYC).", "HSE06 single point with a search for lower states in our DFT code (289 atoms): 73 s on one H200.", "HSE06 relaxation in our DFT code, 2 runs (290 to 579 atoms): 32 to 81 s each on one H100.", "HSE06 single point with a search for lower states in our DFT code (290 atoms): 75 s on one H100.", "HISS single point with a search for lower states in our DFT code (290 atoms): 96 s on one H100.", "HISS single point with a search for lower states in our DFT code (289 atoms): 122 s on one H200.", "TASK single point with a search for lower states in our DFT code (290 atoms): 21 s on one H100.", "TASK single point with a search for lower states in our DFT code (289 atoms): 224 s on 32 vCPUs (AMD EPYC).", "HSE06 relaxation in our DFT code (578 atoms): 91 s on one H200."]}